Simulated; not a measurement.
{"formula": "Ba3Sc2O7", "space_group": "I4/mmm", "property": "lattice thermal conductivity", "of": {"temperature_K": 300}, "method": {"name": "harmonic phonons by finite displacements in r²SCAN", "program": "Our DFT code for the forces and phonopy 4.13 for the interpolation, with our own scripts for the force constants and sums", "known_error": "In our tests of r²SCAN, 11 of 136 crystals with a measured structure had an imaginary mode, and in 7 crystals whose lowest mode was at 20i to 73i cm⁻¹, VASP's lay within 9 cm⁻¹ of it."}, "notes": ["The electrons are smeared by 0.15 eV, which weakens any anomaly that comes from the Fermi surface.", "The k-points can move a metal's low modes far: in our tests a denser mesh raised one by half in one metal, and made a large imaginary one real in another.", "The spectrum is that of this magnetic state, and weak moments that the real metal lacks could hide an instability.", "Wavevectors q are in the reciprocal axes of the conventional cell.", "The remaining notes are on the crystal's structure and ground state.", "Without a U, r²SCAN can turn an insulating oxide or halide with moments into a metal.", "r²SCAN can give a metal moments that are too large, or that the real one lacks, and can choose the wrong order."], "caution": "Some of these results are doubtful; see the notes after them.", "values": {"conductivity_W_per_m_K": null}, "structure": {"cell": {"a": 4.179, "c": 21.649}, "sites": [["Ba", "2a", 0, 0, 0], ["Ba", "4e", 0, 0, 0.1832], ["Sc", "4e", 0, 0, 0.4031], ["O", "2b", 0, 0, 0.5], ["O", "4e", 0, 0, 0.3058], ["O", "8g", 0, 0.5, 0.096]], "relaxed_in": "r²SCAN", "starting_structure": "a calculated one from the Alexandria database"}, "ground_state": {"method": "r²SCAN", "program": "our DFT code", "energy_above_hull_meV_per_atom": 81, "magnetic_order": "ferromagnetic", "kind_of_order_is_decided_in_this_method": false}, "notes_on_the_results": {"notes": ["No conductivity was calculated, since the Boltzmann equation needs every phonon to be real.", "The imaginary modes weren't calculated again with more k-points, although too few can make one where the bands are steep.", "There are imaginary modes at 1 of the 4 wavevectors that were calculated. The lowest calculated mode is 104i cm⁻¹ at q = (1/2, 1/2, 0). It has 90% of its kinetic energy on O, and moves the atoms mostly perpendicular to c. O moves furthest. So in r²SCAN the crystal would distort at 0 K, but that functional can invent such a mode in a magnetic metal. In our test it gave a stable ferromagnet (hcp Co) a mode of about 250i cm⁻¹ in two codes, where PBEsol has a real one at 266 cm⁻¹.", "The remaining notes are on the crystal's structure and ground state.", "The magnetic order is undecided, since the lowest states are too close to rank with confidence."]}, "run_times": {"this_property": ["Our DFT code, r²SCAN single point, 38 runs (spin-polarised): from 11 s (12 atoms, 392 k-points) to 2.8 min (24 atoms, 196 k-points) on 16 vCPUs (AMD EPYC), summing to 53 min.", "phonopy, phonon spectrum and thermal properties from given force constants (12 atoms): 2 s on 4 vCPUs (AMD EPYC).", "phonopy, phonon density of states from given force constants (12 atoms): 2 s on 4 vCPUs (AMD EPYC).", "Together these used 14 vCPU-hours."]}}